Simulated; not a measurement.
{"formula": "Hf2TaGa2", "space_group": "P4/mbm", "property": "Bader charges", "method": {"name": "r²SCAN, with Bader's analysis of the density", "program": "our DFT code", "known_error": "In our tests on over 100 crystals, our DFT code's and VASP's mean charges of an element differed by 0.01 e in the median, and by about 0.3 e at most, in perchlorates, where our DFT code's match a calculation with all the electrons."}, "notes": ["A Bader charge is not an oxidation state: in a salt it's usually smaller, and in an alloy it also counts how the atoms share the space.", "Our own script averages the atoms' charges, and gives any maximum of the density on a bond between two like atoms of a non-metal or metalloid to those atoms.", "Electrons between the atoms, as in an electride, count as an atom's unless the density has a maximum there.", "The values leave out spin–orbit coupling.", "The remaining notes are on the crystal's structure and ground state.", "The magnetic orders were compared without spin–orbit coupling, which is strong on Ta, and can change which is lowest."], "caution": "The crystal's structure or ground state is in some doubt; see the notes after the results.", "values": {"mean_charges_e": {"Hf": 1.34, "Ta": 0.09, "Ga": -1.39}, "mean_basin_volumes_Å3": {"Hf": 15.2, "Ta": 21.4, "Ga": 19.6}}, "structure": {"cell": {"a": 7.058, "c": 3.648}, "sites": [["Hf", "4g", 0.1774, 0.6774, 0], ["Ta", "2b", 0, 0, 0.5], ["Ga", "4h", 0.3748, 0.8748, 0.5]], "relaxed_in": "r²SCAN", "starting_structure": "a calculated one from the Alexandria database"}, "ground_state": {"method": "r²SCAN", "program": "our DFT code", "energy_above_hull_meV_per_atom": 56, "magnetic_order": "antiferromagnetic", "kind_of_order_is_decided_in_this_method": false}, "notes_on_the_results": {"notes": ["The remaining notes are on the crystal's structure and ground state.", "The magnetic order is undecided, since the lowest states are too close to rank with confidence. Only some starts reach its moments, and DFT often gives such a metal moments that the real one lacks, so this one's may not be real."]}, "run_times": {"this_property": ["Our DFT code, r²SCAN single point with Bader charges (20 atoms, 250 k-points, spin-polarised): 69 s on 16 vCPUs (Intel Xeon)."]}}